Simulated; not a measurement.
{"formula": "ZrVPt6", "space_group": "P4/mmm", "property": "magnetic ground state among collinear orders", "method": {"name": "r²SCAN", "program": "dft", "known_error": "On metals of V to Ni other than oxides and halides in our tests, it told rightly whether a magnet has a net moment or is an antiferromagnet in 82 of 96, made strong magnets' net moments 14% too large on average, and gave moments to 13 of 22 that have no magnetic order. Its competing phases and elements may have used any of our builds. Put on one zero, their energies agreed within 0.13 meV per atom in nine of ten, but about one magnetic run in fifty ended in another state."}, "notes": ["The moments are spins alone, and a site's is that within a sphere whose radius is about 0.4 of its atom's shortest bond.", "A label such as Pt2 counts that element's sites, in the structure's order.", "The values with spin–orbit coupling rest on a further run, with no atom moved and the spins started along c. All the others leave it out.", "The polarisation is averaged over about 0.1 eV.", "Moments that are too large can reverse the polarisation's sign, as they do in iron.", "In our tests r²SCAN made most magnetic metals' net moments too large, a few by over half. A weak moment can be several times too large, and even a large one may not be real."], "caution": "Some of these results are doubtful; see the notes after them.", "structure": {"cell": {"a": 3.967, "c": 7.925}, "sites": [["Zr", "1a", 0, 0, 0], ["V", "1b", 0, 0, 0.5], ["Pt", "1c", 0.5, 0.5, 0], ["Pt", "1d", 0.5, 0.5, 0.5], ["Pt", "4i", 0, 0.5, 0.2562]], "relaxed_in": "r²SCAN", "starting_structure": "a calculated one from the Alexandria database"}, "values": {"magnetic_order": "ferromagnetic", "kind_of_order_is_decided_in_this_method": true, "net_moment_μB_per_formula_unit": 1.59, "magnetisation_T": 0.15, "site_moments_μB": {"V": 1.73, "Pt2": -0.05, "Pt3": -0.04}, "spin_polarisation_at_fermi_level_percent": 40, "with_spin_orbit": {"sizes_of_spin_moments_μB": {"V": 1.7}, "net_spin_moment_μB_per_formula_unit": 1.57}, "without_it_on_the_same_k_points": {"sizes_of_spin_moments_μB": {"V": 1.72}, "net_spin_moment_μB_per_formula_unit": 1.57}, "list_of_orders": [{"order": "parallel spins", "energy_meV_per_magnetic_atom": 0}, {"order": "spins opposed in none of the V–V pairs at 3.97 Å and all at 7.93 Å", "energy_meV_per_magnetic_atom": 10.5}, {"order": "spins opposed in 1/4 of the V–V pairs at 3.97 Å and all at 7.93 Å", "energy_meV_per_magnetic_atom": 43}, {"order": "spins opposed in half of the V–V pairs at 3.97 Å and all at 7.93 Å", "energy_meV_per_magnetic_atom": 63}, {"order": "spins opposed in all of the V–V pairs at 3.97 Å and all at 7.93 Å", "energy_meV_per_magnetic_atom": 69}]}, "ground_state": {"method": "r²SCAN", "program": "dft", "energy_above_hull_meV_per_atom": 21}, "notes_on_the_results": {"notes": ["By their coarse meshes of k-points, the list's energies can be several meV off.", "This is the lowest state found from eight collinear starts. The list's distances and energies, per V, are from rougher runs with fewer k-points, on the structure relaxed from parallel spins. With the full k-points, and relaxed only where that promised a gain, the best other state lies 10.2 meV per V higher. The list leaves out further states, from +64 up."]}}